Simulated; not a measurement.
{"film": "amorphous InGaZnO₄ (cooled at 270 K/ps)", "defect": "one H in an oxygen vacancy", "method": "Plane-wave PAW DFT in VASP 6.6.1, with the potentials In_d, Ga_d_GW, Zn, O and H, at 450 eV, in a periodic amorphous cell of about 72 metal atoms, made self-consistent at the one k-point (¼, ¼, ¼). Each run begins with a rough one in PBEsol, which in a charged cell gives a BRMIX warning, as it starts from neutral atoms. Every run is a single point at a structure that r²SCAN relaxed in our DFT code, in a cell that a learned potential had quenched. A defect's structure is a minimum from a search about one site. It needn't be the lowest there, nor its charge the stable one. The cell has one defect for about 100 O, and a uniform background cancels any charge. Its O are matched to the perfect film's by the least movement, which also names any vacant site, and a distance from the defect is from the nearest of that site and its H. r²SCAN and LAK are meta-GGAs, and HSE06 is a screened hybrid. A quadrupole coupling, as NMR sees it, is C_Q = eQV_zz/h, where V_zz is the largest principal value in size of the electric field gradient at the nucleus, with the atoms at rest and no spin. η is that tensor's asymmetry, from 0 to 1, and near 1 the sign of C_Q means little. Q is 2.85783 for ²H, −25.58 for ¹⁷O, 772 for ¹¹⁵In, 107 for ⁷¹Ga and 122 for ⁶⁷Zn, in mb (Pyykkö, Mol. Phys. 116, 1328, 2018), the last good to 8%. The cores are frozen, so their polarisation is left out. The atoms described are any H, any hydroxyl's O, the nearest metal to any H on metal and, where electrons are trapped, the nearby metal or pair of metals whose spheres gain most s electrons in r²SCAN. Beside an H, those must also match the metals that hold the electrons in our DFT code. If that leaves no O or no metal, the most changed one is added, which is that within 4 Å whose 1s level the defect moves most, up or down. In, Ga and Zn count as bonded to O within 2.65, 2.35 and 2.5 Å, and to H within 2.45, 2.2 and 2.25, and H to O within 1.3.", "film's_making": "The film is modelled by 8 cubic, periodic and stoichiometric cells of 168 atoms, with no surface and no hydrogen of their own. A learned potential cooled each from a melt, at 270 K/ps from 1,900 to 700 K, at no pressure. r²SCAN relaxed the cells to zero pressure, though a cube keeps a shear stress of about 1 GPa, and aged them: it put a vacancy (neutral, and +2) or a proton at each O, or a hydride beside each metal atom, relaxed, undid that and relaxed again, and kept any form that was over 0.04 eV lower with no O–O or metal–metal bond. A wider search can still find lower ones. A sputtered or ALD film isn't made so, and its structure may differ.", "known_errors": "Against PySCF's r²SCAN with all electrons in 11 small molecules, the gradients at In, Ga and Zn were on average 10 to 12% too small with the usual potentials, and 2 to 4% with semicore ones, which free the next s and p shells. With either they were about 4% too small at O, and 3% too large at H. In four cells of amorphous InGaZnO₄, semicore potentials raised In's by 10%, Ga's by 9% and Zn's by 4%. No value here is corrected for that. In five defects' cells with the usual potentials, a cutoff of 600 eV or four k-points moved an element's in r²SCAN by under 1% on average. No larger cell was tried, and no second code has repeated a film.", "lab_check": "Against seven measured couplings of Zn, Ga and O in crystalline oxides and hydroxides, r²SCAN's median miss was 20%, which misses our bar of 15%, LAK's 20% and HSE06's 18%. r²SCAN's were 20 to 26% too small at three Ga, 43% at the one Zn, and up to 17% too large at three O. With semicore potentials, which we tried afterwards, its median miss was 18%. We found none at In or H, or in a film.", "series": "Quadrupole couplings: single H atoms in oxygen vacancies in amorphous InGaZnO₄ (cooled at 270 K/ps)", "cell": {"name": "cell 3, site 121", "atoms_with_no_defect": "In24 Ga24 Zn24 O96", "side_Å": 13.01, "film's_density_g/cm³": 5.75}, "charge": "−1", "hydrogen_is": "H on metal", "metals_about_the_vacant_site_in_the_perfect_film": "In2Zn2", "atoms_within_4_Å_of_the_defect_or_described_below,_by_their_numbers_in_this_cell,_xyz_in_Å": "the vacant site: -0.14 -0.37 -0.09; H 167: 0.00 0.00 0.00; Zn 55: -0.57 0.72 1.45; In 14: 1.85 -0.47 0.10; In 2: -0.72 -2.59 -1.08; O 86: 1.47 -1.95 -1.65; O 142: 2.22 1.52 0.77; Zn 60: -2.83 0.19 -0.68; O 129: -2.27 -1.34 -1.71; O 109: -2.49 0.60 1.28; O 163: 1.65 -2.13 1.44; O 79: 0.75 0.35 2.94; O 97: 0.07 2.67 1.60; O 136: -2.18 1.79 -1.61; O 132: 0.77 2.68 -1.75; Ga 28: -0.73 2.08 -2.64; Zn 52: 1.23 3.25 0.02; O 125: -0.16 0.51 -3.45; In 1: -0.54 -3.47 1.51; O 158: 3.01 0.54 -1.80; In 4: 1.72 -0.39 -3.27; Ga 40: 1.50 2.05 2.74; O 82: -1.59 -2.04 2.95; Zn 49: 1.95 -1.28 3.17", "about_this_form": ["Its H is bonded as at charge +1, and metals nearby trap the two further electrons. Except in Ga-rich films with no In, such forms nearly always lie over their site's form at +1 in HSE06, even with the Fermi level at the conduction edge.", "The film doesn't go back once this defect is undone, so its changes include a lasting rearrangement."], "nuclei": [{"nucleus": "²H of atom 167", "is": "an H on metal", "neighbours_(and_how_many_O_each_metal_has)": "Zn at 1.72 Å (3 O), In at 1.91 Å (5 O); nearest O at 2.80 and 2.87 Å", "C_Q_MHz": {"r²SCAN": 0.042, "LAK": 0.044, "HSE06": 0.044}, "η": {"r²SCAN": 0.73, "LAK": 0.73, "HSE06": 0.72}}, {"nucleus": "¹⁷O of atom 82", "is": "the most changed O within 4 Å", "neighbours_(and_how_many_O_each_metal_has)": "Ga at 2.04 Å (5 O), Zn at 2.10 Å (5 O), In at 2.25 Å (5 O), In at 2.29 Å (5 O)", "from_the_defect_Å": 3.76, "in_the_perfect_film": "Zn at 2.01 Å (4 O), In at 2.11 Å (5 O), Ga at 2.12 Å (5 O)", "moved_from_there_Å": 0.29, "in_the_perfect_film_in_r²SCAN": {"C_Q_MHz": 3.1, "η": 0.15}, "C_Q_MHz": {"r²SCAN": -2.42, "LAK": -2.29, "HSE06": -2.49}, "η": {"r²SCAN": 0.26, "LAK": 0.26, "HSE06": 0.28}}, {"nucleus": "⁶⁷Zn of atom 55", "is": "the nearest metal to an H on metal", "neighbours": "O at 1.93, 2.03 and 2.06 Å; H at 1.72 Å; nearest metal Ga at 2.78 Å", "from_the_defect_Å": 1.72, "in_the_perfect_film": "O at 2.00, 2.01, 2.01 and 2.01 Å; nearest metal Zn at 2.71 Å", "moved_from_there_Å": 1.08, "in_the_perfect_film_in_r²SCAN": {"C_Q_MHz": 16.1, "η": 0.37}, "C_Q_MHz": {"r²SCAN": -19.6, "LAK": -19.7, "HSE06": -20.4}, "η": {"r²SCAN": 0.73, "LAK": 0.76, "HSE06": 0.72}}, {"nucleus": "¹¹⁵In of atom 2", "is": "a metal with a share of the trapped electrons", "neighbours": "O at 2.09, 2.13 and 2.36 Å; nearest metal In at 2.74 Å", "from_the_defect_Å": 2.5, "in_the_perfect_film": "O at 2.04, 2.10, 2.15, 2.19 and 2.27 Å; nearest metal Ga at 3.21 Å", "moved_from_there_Å": 0.55, "s_electrons_gained_in_r²SCAN": 0.23, "in_the_perfect_film_in_r²SCAN": {"C_Q_MHz": 245, "η": 0.98}, "C_Q_MHz": {"r²SCAN": -408, "LAK": -416, "HSE06": -428}, "η": {"r²SCAN": 0.83, "LAK": 0.79, "HSE06": 0.82}}], "other_atoms_within_4_Å": {"columns": "the atom (and its neighbours), its distance from the defect in Å, C_Q in MHz in the perfect film in r²SCAN, the same here in r²SCAN, LAK and HSE06, and η here in r²SCAN", "rows": ["In 14 (5 O and 1 H, was 5 O) 1.91 234 234 233 244 0.13", "O 86 (In3Ga) 2.74 -2.86 -3.38 -3.30 -3.46 0.23", "O 142 (In2GaZn) 2.80 -2.95 2.55 2.38 2.73 0.97", "Zn 60 (4 O) 2.81 -8.0 -9.7 -9.9 -10.1 0.49", "O 129 (InGaZn) 2.85 5.83 5.72 5.29 5.94 0.48", "O 109 (Zn4) 2.87 2.21 0.58 0.48 0.61 0.83", "O 163 (In3Zn) 2.94 -2.46 -1.21 -1.17 -1.31 0.67", "O 79 (GaZn3) 3.05 2.32 2.25 2.22 2.29 0.23", "O 97 (InGaZn2, was InGaZn) 3.12 5.62 2.73 2.71 2.76 0.51", "O 136 (GaZn2) 3.25 4.02 4.47 4.06 4.72 0.74", "O 132 (InGaZn) 3.29 4.75 5.18 4.78 5.40 0.70", "Ga 28 (4 O) 3.44 12.0 -12.3 -12.2 -12.8 0.68", "Zn 52 (5 O, was 4 O) 3.47 -23.1 22.3 22.7 22.7 0.47", "O 125 (In2Ga) 3.47 4.65 5.65 5.23 5.92 0.35", "In 1 (5 O) 3.52 -229 195 197 207 0.74", "O 158 (In3Ga, was In2Ga) 3.55 -3.93 -3.47 -3.32 -3.58 0.93", "In 4 (5 O, was 6 O) 3.68 -227 204 202 215 0.93", "Ga 40 (5 O) 3.74 -16.3 -23.9 -24.1 -24.9 0.12", "Zn 49 (4 O) 3.94 20.5 23.7 24.1 24.1 0.60"]}, "run_times": ["r²SCAN ground state, with core levels and field gradients, in VASP, 2 runs (168 atoms): 626 to 650 s each on 16 vCPUs (AMD EPYC).", "LAK ground state, with core levels and field gradients, in VASP (168 atoms): 810 s on 16 vCPUs (Intel Xeon).", "HSE06 ground state, with core levels and field gradients, in VASP (168 atoms): 2,819 s on 16 vCPUs (AMD EPYC)."]}